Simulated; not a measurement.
{"subject": "A step of wet etching: the Si–O bond of Si(C₂H₅)(OH)₂–OSiH₃, attacked in water by F⁻, with 3 further water molecules", "context": "The cluster is a free molecule that stands for one site of a low-k film or a silane's monolayer, with no lattice to hold it. The etchant is met in ammonium fluoride and buffered HF. Clusters and etchants are crossed systematically, so this needn't be a workable etch, and one step's rate isn't a film's etch rate.", "cluster_smiles": "CC[Si:1](O)(O)[O:2][SiH3]", "etchant_smiles": "[F-:3]", "numbered_atoms": "1 is the centre, 2 leaves it, and 3 or an atom like it attacks. Protons on N, O, S and halogens are free to move, so the names are of the starting forms.", "total_charge": -1, "method": {"search": "A learned potential (OrbMol-v2), with a correction for the solvent that we fitted to DFT, searched at random for the complexes, intermediates and saddles, with protons passing directly or by way of the other molecules. It kept only paths on which the named etchant breaks the named bond, though a water may bind the centre too, and which leave the cluster's other bonds whole. So an attack by another of the molecules, on another bond or on a capping group may be faster. Most of that search ran on a quicker network that we taught to copy the potential, which then refined the lowest. All structures are closed shells, so no path by way of radicals, or of the solid's own electrons and holes, was searched.", "structures_and_vibrations": "B3LYP-D4 in PySCF, in a C-PCM continuum of water with SMD's radii (but at least 2 Å for metals), then converged the lowest candidates, followed each saddle downhill to both its ends by relaxations in short steps, and gave the vibrations, by differences of its forces. Its basis is def2-SVP on H to F, and def2-TZVP on heavier atoms without the main groups' f functions, with diffuse functions on N, chalcogens and halogens. Every structure, vibration and energy here is from DFT or beyond. ", "energies": "Final energies are single points by PySCF, in the def2-TZVPD basis with density fitting, in SMD's continuum of water at 25 °C, with SMD18's radii for Br and I and at least 2 Å for each metal. Elements past Kr have def2's scalar-relativistic core potentials, and there is no other relativity, no spin–orbit coupling and no counterpoise correction. The second continuum is C-PCM, with 1.2 times the van der Waals radii (1.32 Å for H, and at least 2.4 Å for metals) and no surface tensions. The values in a vacuum are on the same structures. There most ions with two or more negative charges don't bind their last electrons, which only the basis holds in. CCSD(T) is a composite estimate of its basis limit in a vacuum, with ωB97M-V's solvation energy added: Hartree–Fock in quadruple zeta, MP2's correlation extrapolated from triple and quadruple zeta (both by PySCF), and Psi4's DLPNO-CCSD(T) less its local MP2 in triple zeta, with its normal cut-offs, but for a tight one on pairs and looser ones on triples. The bases are jun-cc-pV(n+d)Z for H, B to F and Al to Cl, cc-pwCVnZ for the d block, and aug-cc-pwCVnZ less its highest diffuse shell for the heavier p block, with core potentials from Cu on. The d block's outer cores and the heavier p block's d shells are correlated, and other cores are frozen. On 14 small reactions of ours, the local approximation was 0.014 eV (0.6% of their mean size) from canonical CCSD(T) on average, and at most 0.04 eV (3%), and bound every complex a little too weakly.", "charges_and_bond_orders": "Charges, Wiberg's bond orders (both in intrinsic atomic orbitals) and frontier levels are ωB97M-V's in SMD. Atoms are numbered by their lines in that point's own structure, and angles are in degrees.", "free_energies": "A free energy adds to each method's energy the zero-point and thermal terms of a rigid rotor and harmonic oscillator, with Grimme's free-rotor entropy for soft modes, at 1 mol/L. Each state is the lowest arrangement that was found for it, with no symmetry number or entropy of conformers, so values are for one bond. Changes of conformer and of hydrogen bonds, the moves of protons away from an intermediate's centre or within the reactants' and products' complexes, and a metal's uptake of water are all taken to be fast.", "barriers_and_rates": "The barrier is the largest rise in free energy along the path, from the separate reactants, their complex, or any intermediate that is reached before that rise's top. B3LYP-D4, with estimated thermal terms, judges which minima off the path are so reached. But where such a minimum seemed deep enough to raise the barrier, and its way in lay within about 30 kJ/mol of that top, ωB97M-V at 25 °C settles it for all methods. Every method's barrier is along the path that is lowest by ωB97M-V, which needn't be its own lowest. Rates are Eyring's, with no tunnelling or recrossing. The continuum is that of pure water at 25 °C at every temperature, which is a rough stand-in for a hot or concentrated bath, and its own entropy is counted in the energy. Bringing molecules together costs a gas's entropy here, so a barrier from the separate reactants probably grows too fast with temperature, by roughly 15 kJ/mol in 100 K, and these rates give no reliable activation energy."}, "known_errors": "These calculations missed their check against measurements, in every method. On 31 measured rates of molecules in water, ωB97M-V's barriers are 13 kJ/mol (17%) off on average, which is over a hundredfold in rate. It orders 49 of 53 clearly different pairs of molecules' rates rightly, but its differences are about as far off as the measured ones are large. Against 19 etch rates of Si, Ge and their compounds, each taken as one site's barrier, it's 27 kJ/mol (30%) off, and orders only 16 of 21 clear pairs rightly, so it doesn't predict selectivities. Its 22 activation energies are 30 kJ/mol (51%) too low on average. No molecule tested an oxidation, fluoride's attack on Si, or any bond of Si or Ge but Si–O, and nothing tested HfO₂, ZrO₂, a low-k film or any III–V compound but AlN. For Si–O bonds, ωB97M-V's barriers are 13 kJ/mol (19%) too high on average for four methylsiloxanes with H₃O⁺ and OH⁻, but 30 (30%) too low against six etch rates of silica. In our own tests, three new searches in place of the one, with an earlier and less thorough way of following them up, moved 102 barriers by 4 kJ/mol (6%) on average, 13 of them by over 10, and by at most 26. Converging and vibrating the structures again in a triple-zeta basis on every atom moved 21 smaller cases' barriers by 1.2 kJ/mol (1.4%) on average, and by at most 4. The forces leave out the grid's response. Adding it, on a finer grid, moved 34 structures' free energies by 0.3 kJ/mol on average (0.4% of a typical barrier), and by at most 3.", "separate_reactants": {"about": "The zero of every level is the cluster alone at 1 mol/L, and the etchant together with its waters at 1 mol/L, each in the continuum.", "cluster": {"centre": "Si3", "centre's_charge": 1.85, "centre's_neighbours": [{"atoms": "Si3–O6", "group": "O(Si), which leaves", "length_ang": 1.635, "bond_order": 0.72, "charge": -1.02, "hydrogen_bonds_accepted": 0}, {"atoms": "Si3–C2", "group": "CH₂(C)", "length_ang": 1.848, "bond_order": 0.78, "charge": -0.75, "angle_from_the_leaving_atom": 112}, {"atoms": "Si3–O4", "group": "OH", "length_ang": 1.654, "bond_order": 0.74, "charge": -0.92, "hydrogen_bonds_accepted": 0, "angle_from_the_leaving_atom": 104}, {"atoms": "Si3–O5", "group": "OH", "length_ang": 1.647, "bond_order": 0.76, "charge": -0.91, "hydrogen_bonds_accepted": 0, "angle_from_the_leaving_atom": 110}], "highest_filled_eV": -10.546, "lowest_empty_eV": 0.772}, "etchant_with_its_waters": {"molecules": "F⁻ + 3 H₂O", "highest_filled_eV": -11.043, "imaginary_modes_counted_as_real_per_cm": ["44i"]}}, "mechanism": "associative: the centre takes a new group, and the bond breaks afterwards", "lowest_path_found": [{"point": "the reactants' complex", "molecules": "Si₂C₂H₁₀O₃ + F⁻ + 3 H₂O", "free_energy_at_25_C_kJ_per_mol": {"ωB97M-V": 23.7, "PBE0-D3(BJ)": 20.2, "r²SCAN-D4": 13.9, "LC-ωPBE-D3(BJ)": 29.0, "ωB97M-V in C-PCM": 17.1}, "energy_without_thermal_terms_by_ωB97M-V_kJ_per_mol": -58.8, "centre": "Si3", "centre's_charge": 1.8, "centre's_neighbours": [{"atoms": "Si3–O6", "group": "O(Si), which leaves", "length_ang": 1.668, "bond_order": 0.66, "charge": -1.01, "hydrogen_bonds_accepted": 1}, {"atoms": "Si3–C2", "group": "CH₂(C)", "length_ang": 1.85, "bond_order": 0.8, "charge": -0.73, "angle_from_the_leaving_atom": 110}, {"atoms": "Si3–O4", "group": "OH", "length_ang": 1.644, "bond_order": 0.78, "charge": -0.94, "hydrogen_bonds_accepted": 0, "angle_from_the_leaving_atom": 108}, {"atoms": "Si3–O5", "group": "OH", "length_ang": 1.634, "bond_order": 0.8, "charge": -0.95, "hydrogen_bonds_accepted": 0, "angle_from_the_leaving_atom": 107}]}, {"point": "saddle 1", "what": "Between the two ends of its descents, Si3–F8 forms.", "unstable_mode_per_cm": "153i", "that_mode_mostly_changes": ["Si3–F8"], "free_energy_at_25_C_kJ_per_mol": {"ωB97M-V": 58.7, "PBE0-D3(BJ)": 65.1, "r²SCAN-D4": 55.9, "LC-ωPBE-D3(BJ)": 68.7, "ωB97M-V in C-PCM": 55.7}, "energy_without_thermal_terms_by_ωB97M-V_kJ_per_mol": -23.6, "centre": "Si3", "centre's_charge": 1.8, "centre's_neighbours": [{"atoms": "Si3–O6", "group": "O(Si), which leaves", "length_ang": 1.681, "bond_order": 0.64, "charge": -1.03, "hydrogen_bonds_accepted": 0}, {"atoms": "Si3–C2", "group": "CH₂(C)", "length_ang": 1.861, "bond_order": 0.78, "charge": -0.72, "angle_from_the_leaving_atom": 103}, {"atoms": "Si3–O4", "group": "OH", "length_ang": 1.672, "bond_order": 0.71, "charge": -0.87, "hydrogen_bonds_accepted": 1, "angle_from_the_leaving_atom": 97}, {"atoms": "Si3–O5", "group": "OH", "length_ang": 1.675, "bond_order": 0.7, "charge": -0.88, "hydrogen_bonds_accepted": 1, "angle_from_the_leaving_atom": 97}, {"atoms": "Si3–F8", "group": "F", "length_ang": 2.269, "bond_order": 0.2, "charge": -0.73, "hydrogen_bonds_accepted": 1, "angle_from_the_leaving_atom": 171}]}, {"point": "intermediate 1", "what": "an adduct", "molecules": "Si₂C₂H₁₀O₃F⁻ + 3 H₂O", "free_energy_at_25_C_kJ_per_mol": {"ωB97M-V": 45.4, "PBE0-D3(BJ)": 53.4, "r²SCAN-D4": 42.3, "LC-ωPBE-D3(BJ)": 56.6, "ωB97M-V in C-PCM": 41.7}, "energy_without_thermal_terms_by_ωB97M-V_kJ_per_mol": -40.0, "centre": "Si3", "centre's_charge": 1.79, "centre's_neighbours": [{"atoms": "Si3–O6", "group": "O(Si), which leaves", "length_ang": 1.734, "bond_order": 0.57, "charge": -1.04, "hydrogen_bonds_accepted": 0}, {"atoms": "Si3–C2", "group": "CH₂(C)", "length_ang": 1.882, "bond_order": 0.76, "charge": -0.72, "angle_from_the_leaving_atom": 100}, {"atoms": "Si3–O4", "group": "OH", "length_ang": 1.703, "bond_order": 0.67, "charge": -0.87, "hydrogen_bonds_accepted": 1, "angle_from_the_leaving_atom": 89}, {"atoms": "Si3–O5", "group": "OH", "length_ang": 1.705, "bond_order": 0.67, "charge": -0.88, "hydrogen_bonds_accepted": 1, "angle_from_the_leaving_atom": 91}, {"atoms": "Si3–F8", "group": "F", "length_ang": 1.852, "bond_order": 0.39, "charge": -0.66, "hydrogen_bonds_accepted": 1, "angle_from_the_leaving_atom": 171}]}, {"point": "saddle 2", "what": "Between the two ends of its descents, Si3–O6 breaks.", "unstable_mode_per_cm": "172i", "that_mode_mostly_changes": ["Si3–O6"], "free_energy_at_25_C_kJ_per_mol": {"ωB97M-V": 67.7, "PBE0-D3(BJ)": 72.3, "r²SCAN-D4": 61.4, "LC-ωPBE-D3(BJ)": 78.8, "ωB97M-V in C-PCM": 64.7}, "energy_without_thermal_terms_by_ωB97M-V_kJ_per_mol": -15.3, "centre": "Si3", "centre's_charge": 1.82, "centre's_neighbours": [{"atoms": "Si3–O6", "group": "O(Si), which leaves", "length_ang": 2.276, "bond_order": 0.23, "charge": -1.03, "hydrogen_bonds_accepted": 2}, {"atoms": "Si3–C2", "group": "CH₂(C)", "length_ang": 1.869, "bond_order": 0.77, "charge": -0.72, "angle_from_the_leaving_atom": 87}, {"atoms": "Si3–O4", "group": "OH", "length_ang": 1.659, "bond_order": 0.73, "charge": -0.9, "hydrogen_bonds_accepted": 1, "angle_from_the_leaving_atom": 85}, {"atoms": "Si3–O5", "group": "OH", "length_ang": 1.662, "bond_order": 0.74, "charge": -0.9, "hydrogen_bonds_accepted": 0, "angle_from_the_leaving_atom": 82}, {"atoms": "Si3–F8", "group": "F", "length_ang": 1.677, "bond_order": 0.53, "charge": -0.64, "hydrogen_bonds_accepted": 0, "angle_from_the_leaving_atom": 173}]}, {"point": "the products' complex", "molecules": "SiC₂H₇O₂F + SiH₃O⁻ + 3 H₂O", "free_energy_at_25_C_kJ_per_mol": {"ωB97M-V": 37.2, "PBE0-D3(BJ)": 29.7, "r²SCAN-D4": 21.8, "LC-ωPBE-D3(BJ)": 44.7, "ωB97M-V in C-PCM": 29.2}, "energy_without_thermal_terms_by_ωB97M-V_kJ_per_mol": -34.4, "centre": "Si3", "centre's_charge": 1.87, "centre's_neighbours": [{"atoms": "Si3–O6", "group": "O(Si), which leaves", "length_ang": 3.638, "bond_order": 0, "charge": -1.02, "hydrogen_bonds_accepted": 3}, {"atoms": "Si3–C2", "group": "CH₂(C)", "length_ang": 1.845, "bond_order": 0.8, "charge": -0.75}, {"atoms": "Si3–O4", "group": "OH", "length_ang": 1.62, "bond_order": 0.83, "charge": -0.95, "hydrogen_bonds_accepted": 0}, {"atoms": "Si3–O5", "group": "OH", "length_ang": 1.64, "bond_order": 0.76, "charge": -0.92, "hydrogen_bonds_accepted": 1}, {"atoms": "Si3–F8", "group": "F", "length_ang": 1.637, "bond_order": 0.59, "charge": -0.6, "hydrogen_bonds_accepted": 0}]}], "barrier": {"at_25_C_kJ_per_mol": {"ωB97M-V": 67.7, "PBE0-D3(BJ)": 72.3, "r²SCAN-D4": 61.4, "LC-ωPBE-D3(BJ)": 78.8, "ωB97M-V in C-PCM": 64.7}, "range_over_the_methods_kJ_per_mol": 17.4, "that_range_as_percent_of_ωB97M-V's_barrier": 26, "by_ωB97M-V_it_runs": "from the separate reactants to saddle 2", "its_parts_by_ωB97M-V_kJ_per_mol": {"energy_in_a_vacuum": -83.9, "the_continuum": 68.6, "zero_point_energy": 17.6, "thermal_enthalpy": -6.7, "minus_T_times_entropy": 72.1}, "the_same_rise_by_the_structures'_B3LYP-D4_kJ_per_mol": 83.5}, "rates": [{"celsius": 25, "barrier_by_ωB97M-V_kJ_per_mol": 67.7, "log10_of_the_rate_per_second_with_1_mol_per_L_of_etchant": {"ωB97M-V": 0.9, "PBE0-D3(BJ)": 0.1, "r²SCAN-D4": 2.0, "LC-ωPBE-D3(BJ)": -1.0, "ωB97M-V in C-PCM": 1.5}, "log10_of_the_dilute_rate_constant_from_the_separate_reactants_by_ωB97M-V_L_per_mol_s": 0.9}, {"celsius": 80, "barrier_by_ωB97M-V_kJ_per_mol": 80.2, "log10_of_the_rate_per_second_with_1_mol_per_L_of_etchant": {"ωB97M-V": 1.0, "PBE0-D3(BJ)": 0.3, "r²SCAN-D4": 1.9, "LC-ωPBE-D3(BJ)": -0.6, "ωB97M-V in C-PCM": 1.5}}], "net_reaction": {"about": "That bond's reaction with the neutral reagent, between separate molecules in the continuum with no explicit water, each at 1 mol/L but for water, which is pure. Against eight measured equilibria, ωB97M-V's net reactions are 28 kJ/mol (109%) too favourable for the four in which HF replaces a borate's OH, and 6 (47%) off on average for the rest. Against the NBS tables (Wagman et al., J. Phys. Chem. Ref. Data 11, Suppl. 2, 1982), ωB97M-V in SMD hydrates a lone HF 14 kJ/mol (43%) too weakly, and a water 4 kJ/mol (16%) too strongly, which by itself makes the side with HF too high.", "smiles": "CC[Si](O)(O)O[SiH3] + F >> CC[Si](O)(O)F + O[SiH3]", "free_energy_at_25_C_kJ_per_mol": {"ωB97M-V": -31.9, "PBE0-D3(BJ)": -30.0, "r²SCAN-D4": -34.6, "LC-ωPBE-D3(BJ)": -28.8, "CCSD(T)": -29.9, "ωB97M-V in C-PCM": -28.5}, "energy_without_thermal_terms_by_ωB97M-V_kJ_per_mol": -26.8}, "starts_in_the_search": 9960, "series": ["Si(OH)₂R–OSiH₃, in which what changes is the group R on the centre", "Si(C₂H₅)(OH)₂–OSiH₃ with each etchant"], "structures_ang": {"the separate cluster": ["C 0.124 -1.518 -1.472", "C 1.119 -0.383 -1.182", "Si 0.474 0.916 -0.036", "O -0.852 1.711 -0.622", "O 1.714 1.959 0.257", "O -0.049 0.277 1.375", "Si -1.311 -0.297 2.260", "H -0.164 -2.048 -0.550", "H -0.801 -1.138 -1.935", "H 0.556 -2.263 -2.159", "H 2.049 -0.786 -0.744", "H 1.422 0.115 -2.121", "H -0.787 2.138 -1.489", "H 1.558 2.733 0.820", "H -1.802 0.764 3.173", "H -0.834 -1.451 3.057", "H -2.413 -0.728 1.367"], "the reactants' complex": ["C -2.073 2.955 0.114", "C -1.042 2.418 1.120", "Si -0.508 0.672 0.821", "O 0.663 0.273 1.903", "O -1.787 -0.344 0.899", "O 0.136 0.528 -0.710", "Si 1.350 1.168 -1.625", "F -1.202 -2.820 0.774", "O -0.277 -2.251 -1.608", "O 1.217 -2.362 1.696", "O 2.367 -2.453 -0.867", "H -1.683 2.928 -0.916", "H -2.347 3.998 0.337", "H -3.000 2.359 0.129", "H -1.436 2.483 2.149", "H -0.134 3.047 1.108", "H 0.952 -0.682 1.892", "H -1.609 -1.337 0.867", "H 1.067 2.594 -1.920", "H 1.412 0.401 -2.890", "H 2.648 1.069 -0.914", "H -0.667 -2.561 -0.745", "H -0.292 -1.281 -1.515", "H 0.303 -2.625 1.405", "H 1.748 -2.432 0.872", "H 2.746 -3.301 -1.141", "H 1.448 -2.447 -1.236"], "saddle 1": ["C 2.570 1.939 0.761", "C 2.460 0.453 0.379", "Si 0.707 -0.097 0.080", "O 0.493 -1.615 -0.587", "O -0.432 1.080 -0.270", "O 0.154 -0.472 1.623", "Si -1.015 -0.006 2.664", "F 1.120 0.317 -2.112", "O -1.085 -0.152 -3.496", "O -2.853 -0.126 -1.187", "O -2.042 -2.662 -0.315", "H 1.953 2.178 1.643", "H 2.233 2.591 -0.060", "H 3.609 2.219 1.001", "H 3.078 0.238 -0.505", "H 2.852 -0.172 1.201", "H 0.727 -1.591 -1.530", "H -0.246 1.459 -1.145", "H -2.372 -0.280 2.123", "H -0.846 -0.773 3.923", "H -0.920 1.444 2.976", "H -1.102 -2.363 -0.363", "H -0.238 0.028 -3.009", "H -2.702 -1.045 -0.871", "H -2.128 0.379 -0.764", "H -1.762 -0.172 -2.789", "H -2.212 -2.799 0.629"], "intermediate 1": ["C 2.849 0.337 1.741", "C 2.423 0.560 0.286", "Si 0.657 0.144 -0.213", "O 0.330 -1.368 -0.925", "O -0.515 1.383 -0.205", "O 0.055 -0.464 1.295", "Si -0.856 0.107 2.509", "F 1.058 0.714 -1.929", "O -1.229 0.554 -3.499", "O -2.928 0.310 -1.183", "O -2.190 -2.313 -0.513", "H 2.243 0.937 2.439", "H 3.905 0.617 1.900", "H 2.738 -0.716 2.041", "H 2.586 1.616 0.005", "H 3.084 -0.013 -0.390", "H 0.545 -1.387 -1.869", "H -0.406 2.002 -0.941", "H -2.300 0.183 2.154", "H -0.729 -0.814 3.670", "H -0.436 1.462 2.963", "H -2.374 -2.977 -1.194", "H -0.382 0.629 -3.013", "H -2.810 -0.643 -0.968", "H -2.176 0.741 -0.719", "H -1.896 0.448 -2.786", "H -1.246 -2.049 -0.658"], "saddle 2": ["C 2.339 -1.201 1.069", "C 1.849 0.195 1.486", "Si -0.010 0.383 1.507", "O -0.932 -0.977 1.277", "O -0.710 1.875 1.288", "O 0.078 0.452 -0.766", "Si 1.195 1.159 -1.708", "F -0.265 0.411 3.164", "O -2.456 0.928 -1.588", "O -0.560 -2.055 -1.279", "O -3.635 -0.320 0.622", "H 3.439 -1.260 1.080", "H 1.959 -1.980 1.750", "H 2.003 -1.460 0.054", "H 2.211 0.424 2.503", "H 2.295 0.964 0.835", "H -0.855 -1.443 0.416", "H -0.765 2.125 0.355", "H 0.687 1.319 -3.104", "H 2.463 0.379 -1.798", "H 1.562 2.523 -1.222", "H -2.575 0.450 -2.422", "H -1.514 0.743 -1.316", "H -1.401 -2.061 -1.760", "H -0.279 -1.096 -1.259", "H -3.336 0.132 -0.200", "H -2.788 -0.608 1.018"], "the products' complex": ["C -2.836 -0.356 2.956", "C -1.810 0.609 2.339", "Si -0.385 -0.201 1.492", "O 0.680 0.874 0.914", "O -0.922 -1.245 0.346", "O 1.944 0.363 -1.245", "Si 3.507 0.719 -1.450", "F 0.401 -1.111 2.604", "O 0.042 1.358 -2.788", "O 0.937 -2.046 -1.368", "O -2.271 0.244 -1.704", "H -2.375 -1.006 3.717", "H -3.657 0.193 3.444", "H -3.284 -1.010 2.191", "H -2.298 1.268 1.599", "H -1.398 1.281 3.113", "H 1.213 0.676 0.058", "H -0.246 -1.640 -0.281", "H 3.727 1.699 -2.557", "H 4.323 -0.489 -1.784", "H 4.117 1.318 -0.223", "H 0.198 1.022 -3.683", "H 0.794 0.985 -2.236", "H 1.412 -1.155 -1.364", "H 1.567 -2.677 -0.990", "H -1.913 -0.319 -0.989", "H -1.467 0.645 -2.110"]}, "run_times": ["search by a learned potential (OrbMol-v2) plus a model of solvation (27 atoms): 801 s on 32 vCPUs (AMD EPYC).", "convergence of saddles, with the descents to their ends, by B3LYP-D4 in C-PCM water, in PySCF, 2 runs (27 atoms): 593 to 798 s each on 8 vCPUs (AMD EPYC).", "relaxation of the lowest candidates by B3LYP-D4 in C-PCM water, in PySCF, 3 runs (27 atoms): 380 to 412 s each on 8 vCPUs (AMD EPYC).", "vibrations by B3LYP-D4 in C-PCM water, in PySCF, 6 runs (17 to 27 atoms): 206 to 1,026 s each on 16 vCPUs (AMD EPYC, Intel Xeon).", "search by a learned potential (OrbMol-v2) plus a model of solvation, 3 runs (10 to 17 atoms): 30 to 170 s each on 16 vCPUs (AMD EPYC, Intel Xeon).", "relaxation of the lowest candidates by B3LYP-D4 in C-PCM water, in PySCF, 5 runs (2 to 17 atoms): 12 to 190 s each on 4 vCPUs (AMD EPYC, Intel Xeon).", "vibrations by B3LYP-D4 in C-PCM water, in PySCF, 4 runs (2 to 13 atoms): 7 to 164 s each on 4 vCPUs (AMD EPYC, Intel Xeon).", "search by a learned potential (OrbMol-v2) plus a model of solvation, 2 runs (2 to 6 atoms): 11 to 18 s each on 4 vCPUs (AMD EPYC).", "def2-TZVPD single points in PySCF, in four functionals in SMD water, and in ωB97M-V also in C-PCM and a vacuum, 10 runs (2 to 27 atoms): 11 to 1,113 s each on 4 vCPUs (AMD EPYC, Intel Xeon)."]}